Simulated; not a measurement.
{"formula": "Fr2Li3Br5", "space_group": "C2/m", "property": "electric field gradients and quadrupole couplings", "method": {"name": "r²SCAN+rVV10", "program": "dft", "known_error": "In our tests on 74 crystals, 83 quadrupole couplings of various elements lay typically 10% from the measured ones, and within 25% four times in five, though small ones can be far off."}, "notes": ["The gradients are for atoms at rest. Vzz is the tensor's principal value of largest size. A coupling is the size of eQVzz/h, for the isotope's tabulated quadrupole moment Q (Stone, IAEA, INDC(NDS)-0833, 2021). A site's number counts its element's sites in the structure's order.", "We haven't compared a gradient at Fr with measurement, so the known error doesn't cover it.", "The values leave out spin–orbit coupling.", "The remaining notes are on the crystal's structure and ground state.", "Nearly all the compounds of Fr from which the hull is built are copies of like elements' compounds, so a missing competing phase is likelier than usual.", "The gap of a halide in r²SCAN+rVV10 is typically 25 to 35% too narrow, by our tests.", "With spin–orbit coupling a gap in r²SCAN+rVV10 is usually too narrow, so it needn't be nearer the real one than the gap without."], "caution": "Some of these results are doubtful; see the notes after them.", "structure": {"cell": {"a": 15.972, "b": 4.316, "c": 10.03, "beta": 114.79}, "sites": [["Fr", "4i", 0.189, 0, 0.7256], ["Li", "2a", 0, 0, 0], ["Li", "4i", 0.4539, 0, 0.7077], ["Br", "2d", 0, 0.5, 0.5], ["Br", "4i", 0.1294, 0, 0.3001], ["Br", "4i", 0.4036, 0, 0.0607]], "relaxed_in": "r²SCAN+rVV10", "starting_structure": "a guess, made by putting other elements into another crystal's structure, with its cell estimated from like compounds, by learned potentials and a fit to DFT's volumes"}, "values": {"sites": {"Fr": {"Vzz_1e21_V_per_m2": 14.8, "asymmetry": 0.93}, "Li1": {"Vzz_1e21_V_per_m2": -0.019, "asymmetry": 0.86, "isotope": "7Li", "quadrupole_coupling_size_MHz": 0.018, "highest_NQR_line_MHz": 0.01}, "Li2": {"Vzz_1e21_V_per_m2": 0.028, "asymmetry": 0.35, "isotope": "7Li", "quadrupole_coupling_size_MHz": 0.027, "highest_NQR_line_MHz": 0.014}, "Br1": {"Vzz_1e21_V_per_m2": 7.32, "asymmetry": 0.77, "Vzz_axis": "towards a neighbouring Li", "isotope": "79Br", "quadrupole_coupling_size_MHz": 54.6, "highest_NQR_line_MHz": 29.9}, "Br2": {"Vzz_1e21_V_per_m2": -4.58, "asymmetry": 0.75, "Vzz_axis": "at 68° to its shortest bond (to Li)", "isotope": "79Br", "quadrupole_coupling_size_MHz": 34.2, "highest_NQR_line_MHz": 18.6}, "Br3": {"Vzz_1e21_V_per_m2": -2.68, "asymmetry": 0.05, "Vzz_axis": "at 64° to its shortest bond (to Li)", "isotope": "79Br", "quadrupole_coupling_size_MHz": 20.0, "highest_NQR_line_MHz": 10.0}}}, "ground_state": {"method": "r²SCAN+rVV10", "program": "dft", "energy_above_hull_meV_per_atom": 12, "magnetic_order": "none"}, "notes_on_the_results": {"notes": ["By Löwdin's projections, Br1's p orbital along the axis of Vzz holds 1.89 electrons, and the two across it 1.94 each on average; Br2's p orbital along the axis of Vzz holds 1.93 electrons, and the two across it 1.91 each on average; Br3's p orbital along the axis of Vzz holds 1.93 electrons, and the two across it 1.92 each on average. These counts move charge from anions to cations, so they compare only between sites with like neighbours, and to about 0.03 electron. In our tests an imbalance of under 0.2 electron followed the gradient poorly.", "Where the asymmetry is near 1, Vzz's sign and axis say little."]}, "run_times": {"this_property": ["r²SCAN+rVV10 single point with electric field gradients (10 atoms, 120 k-points): 22 s on 4 vCPUs (Intel Xeon).", "r²SCAN+rVV10 single point (10 atoms, 120 k-points): 35 s on 4 vCPUs (Intel Xeon).", "Together these used 3.8 vCPU-minutes."]}}